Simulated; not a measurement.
{"series": "Selective deposition: PH₃ [phosphine] on each surface", "what_changes": "the surface", "about": "These values are gathered from the members' own records, and the series may have further members that aren't given here. A pair of members is compared in the methods that have both. The methods disagree on it if two put it in opposite orders, each by more than any stated margin, and it's otherwise too close to tell if one is within that margin. Signs are counted likewise. A percentage is null where the mean size is within the margin. Agreement between methods doesn't show that they're right.", "quantities": [{"quantity": "the whole molecule's adsorption energy, in eV", "methods_and_checks": ["Plane-wave PAW DFT on slabs in the DFT code. Learned potentials proposed the structures, r²SCAN+rVV10 converged them, and any other method is a single point on those. Energies have no zero-point terms. The fastest of the searched reactions is taken for each member, by transition-state theory at 250 °C and 10 Pa, so its sort can change along the series. No rate can exceed the gas's collisions with a site. A star marks what is bound to the surface, and an amorphous face is one small patch, whose sites may not be typical. A product can fall back until its by-product leaves, or until a further step uses it up, which is assumed to take a second. An H atom that splits off an arriving molecule on a metal is assumed not to return. This method's transition states missed our check against measurements: r²SCAN+rVV10 put 18 of 19, mostly of small molecules on silicon and metals, lower against the gas than experiments do, and was off by 0.38 eV on average (76% of their mean size, or 3.7 decades in a rate at 250 °C), and rev-vdW-DF2 by 0.30 eV (59%). A second check judged r²SCAN+rVV10's mean errors by pass marks that we fixed beforehand. Its measurements are mostly of small molecules, and its desorptions mostly of weakly bound ones, near 200 K. The 55 free-energy barriers to desorption from metals were 22% off, mostly too high, which passes, but is no better than guessing one value for all (rev-vdW-DF2 was 30% off, mostly too low, and misses). Without Au and Ag r²SCAN+rVV10's error is 32%, which would miss. The 31 on bare oxides and graphite were 18% off, which passes (rev-vdW-DF2 was 29% off, and misses). The 20 prefactors of desorption were 1.5 decades off, mostly too high, which only just passes, but is no better than guessing one value for all. The 16 free-energy barriers to a first reaction on metals were 26% off, mostly too low, which misses (rev-vdW-DF2 was 26% off, mostly too low, and misses). The 14 free-energy barriers to a layer's decomposition on metals were 51% off, mostly too high, which misses, and is no better than guessing one value for all (rev-vdW-DF2 was 50% off, and misses). The worst was four times too high, in a perfect layer that left its fragments no free site, and 3 more layers gave no value. The 10 chances that a precursor reacts at a collision were 4.2 decades off, too high in 8, which misses, and is no better than guessing one value for all (rev-vdW-DF2 was 4.0 decades off, too high in 8, and misses). About half of those references are our estimates from the dose that saturates a face, whereas the calculation is for its best site. The 12 chances that H₂ or CH₄ reacts at a collision with a metal were 1.6 decades off, too high in 12, which passes (rev-vdW-DF2 was 1.0 decades off, too high in 10, and passes). The 43 full layers' densities were 27% off, which misses. On metals the outcome was right for 42 of 43 molecules that react on heating, and 18 of 27 that leave whole, which misses. Another 5 of its slowest cases hadn't ended. No rate was checked for a precursor of Mo, Ru or Hf, on a native oxide, or for any precursor on a layer. These are calculated steps on ideal slabs, and no forecast of whether or where a film grows, even where the methods agree. A rule that we built on such steps called 22 of 50 published cases of selective deposition rightly (44%), where always saying “no selectivity” gets 25."], "members": [{"member": "Ge(100)-(2×1), with one H on each dimer atom", "note": "Our H-terminated Ge(100) is taken to keep all its H, but a dimer's loss of H₂ costs only 1.3 eV on average in r²SCAN+rVV10. So a hot face has some bare dimers, whose reactions are left out, and can outweigh those that are given.", "r²SCAN+rVV10": -0.23, "rev-vdW-DF2": -0.21, "optB88-vdW": -0.27, "HSE06-D3(BJ)": -0.33, "ωB97M-V": -0.3}, {"member": "Si(100)-(2×1), with one Cl on each dimer atom", "r²SCAN+rVV10": -0.15, "rev-vdW-DF2": -0.14, "optB88-vdW": -0.19, "HSE06-D3(BJ)": -0.18, "ωB97M-V": -0.16}, {"member": "Si(100)-(2×1), with one H on each dimer atom", "note": "Our H-terminated Si(100) is taken to keep all its H, but a dimer's loss of H₂ costs only 2.2 eV on average in r²SCAN+rVV10. So a hot face has some bare dimers, whose reactions are left out, and can outweigh those that are given.", "r²SCAN+rVV10": -0.2, "rev-vdW-DF2": -0.21, "optB88-vdW": -0.26, "HSE06-D3(BJ)": -0.31, "ωB97M-V": -0.28}, {"member": "Si(110), with one H on each top Si atom", "r²SCAN+rVV10": -0.14, "rev-vdW-DF2": -0.16, "optB88-vdW": -0.21, "HSE06-D3(BJ)": -0.21, "ωB97M-V": -0.18}, {"member": "Si₀.₅Ge₀.₅(100)-(2×1), with one Cl on each dimer atom", "r²SCAN+rVV10": -0.15, "rev-vdW-DF2": -0.14, "optB88-vdW": -0.2, "HSE06-D3(BJ)": -0.19, "ωB97M-V": -0.17}, {"member": "Si₀.₅Ge₀.₅(100)-(2×1), with one H on each dimer atom", "note": "Our H-terminated SiGe(100) is taken to keep all its H, but a dimer's loss of H₂ costs only 1.7 eV on average in r²SCAN+rVV10. So a hot face has some bare dimers, whose reactions are left out, and can outweigh those that are given.", "r²SCAN+rVV10": -0.23, "rev-vdW-DF2": -0.22, "optB88-vdW": -0.28, "HSE06-D3(BJ)": -0.33, "ωB97M-V": -0.3}, {"member": "amorphous Al₂O₃ with 7.2 OH per nm²", "note": "One of the face's protons moved to, or well towards, another atom under the bound molecule. The binding includes that, and no barrier to it was searched for.", "r²SCAN+rVV10": -0.5, "rev-vdW-DF2": -0.44, "optB88-vdW": -0.51, "HSE06-D3(BJ)": -0.59, "ωB97M-V": -0.49}, {"member": "amorphous HfO₂ with 6.7 OH per nm²", "r²SCAN+rVV10": -0.59, "rev-vdW-DF2": -0.5, "optB88-vdW": -0.6, "HSE06-D3(BJ)": -0.7, "ωB97M-V": -0.61}, {"member": "amorphous SiO₂ with 4.1 OH per nm²", "r²SCAN+rVV10": -0.48, "rev-vdW-DF2": -0.47, "optB88-vdW": -0.56, "HSE06-D3(BJ)": -0.56, "ωB97M-V": -0.46}, {"member": "amorphous Si₂N₂O with 1.7 NH₂, 3.4 OH and 3.4 NH per nm²", "r²SCAN+rVV10": -0.34, "rev-vdW-DF2": -0.31, "optB88-vdW": -0.39, "HSE06-D3(BJ)": -0.41, "ωB97M-V": -0.37}, {"member": "amorphous Si₃N₄ with 4.3 NH₂ and 4.3 NH per nm²", "r²SCAN+rVV10": -0.34, "rev-vdW-DF2": -0.31, "optB88-vdW": -0.4, "HSE06-D3(BJ)": -0.43, "ωB97M-V": -0.36}, {"member": "bare Ge(100), with buckled dimers (p(2×2))", "note": "Scissions were searched for within a row of dimers. One across the trough between two rows is given only if a pose fell that way, and its top might be lower, as one molecule's was by 0.25 eV.", "r²SCAN+rVV10": -1.04, "rev-vdW-DF2": -0.82, "optB88-vdW": -0.85, "HSE06-D3(BJ)": -1.13}, {"member": "bare Si(100), with buckled dimers (p(2×2))", "note": "Scissions were searched for within a row of dimers. One across the trough between two rows is given only if a pose fell that way, and its top might be lower, as one molecule's was by 0.25 eV.", "r²SCAN+rVV10": -1.29, "rev-vdW-DF2": -1.13, "optB88-vdW": -1.15, "HSE06-D3(BJ)": -1.42}, {"member": "dried amorphous SiO₂, with strained, exposed Si and 1.4 free OH per nm²", "rev-vdW-DF2": -0.61, "optB88-vdW": -0.68, "HSE06-D3(BJ)": -0.72, "ωB97M-V": -0.55}, {"member": "methylated amorphous SiO₂ (a model of SiOCH), with 2.8 Si–CH₃ and 1.4 OH per nm²", "r²SCAN+rVV10": -0.41, "rev-vdW-DF2": -0.41, "optB88-vdW": -0.5, "HSE06-D3(BJ)": -0.51, "ωB97M-V": -0.41}]}, {"quantity": "the energy of the fastest reaction's top, from the reactants, in eV", "methods_and_checks": ["Plane-wave PAW DFT on slabs in the DFT code. Learned potentials proposed the structures, r²SCAN+rVV10 converged them, and any other method is a single point on those. Energies have no zero-point terms. The fastest of the searched reactions is taken for each member, by transition-state theory at 250 °C and 10 Pa, so its sort can change along the series. No rate can exceed the gas's collisions with a site. A star marks what is bound to the surface, and an amorphous face is one small patch, whose sites may not be typical. A product can fall back until its by-product leaves, or until a further step uses it up, which is assumed to take a second. An H atom that splits off an arriving molecule on a metal is assumed not to return. This method's transition states missed our check against measurements: r²SCAN+rVV10 put 18 of 19, mostly of small molecules on silicon and metals, lower against the gas than experiments do, and was off by 0.38 eV on average (76% of their mean size, or 3.7 decades in a rate at 250 °C), and rev-vdW-DF2 by 0.30 eV (59%). A second check judged r²SCAN+rVV10's mean errors by pass marks that we fixed beforehand. Its measurements are mostly of small molecules, and its desorptions mostly of weakly bound ones, near 200 K. The 55 free-energy barriers to desorption from metals were 22% off, mostly too high, which passes, but is no better than guessing one value for all (rev-vdW-DF2 was 30% off, mostly too low, and misses). Without Au and Ag r²SCAN+rVV10's error is 32%, which would miss. The 31 on bare oxides and graphite were 18% off, which passes (rev-vdW-DF2 was 29% off, and misses). The 20 prefactors of desorption were 1.5 decades off, mostly too high, which only just passes, but is no better than guessing one value for all. The 16 free-energy barriers to a first reaction on metals were 26% off, mostly too low, which misses (rev-vdW-DF2 was 26% off, mostly too low, and misses). The 14 free-energy barriers to a layer's decomposition on metals were 51% off, mostly too high, which misses, and is no better than guessing one value for all (rev-vdW-DF2 was 50% off, and misses). The worst was four times too high, in a perfect layer that left its fragments no free site, and 3 more layers gave no value. The 10 chances that a precursor reacts at a collision were 4.2 decades off, too high in 8, which misses, and is no better than guessing one value for all (rev-vdW-DF2 was 4.0 decades off, too high in 8, and misses). About half of those references are our estimates from the dose that saturates a face, whereas the calculation is for its best site. The 12 chances that H₂ or CH₄ reacts at a collision with a metal were 1.6 decades off, too high in 12, which passes (rev-vdW-DF2 was 1.0 decades off, too high in 10, and passes). The 43 full layers' densities were 27% off, which misses. On metals the outcome was right for 42 of 43 molecules that react on heating, and 18 of 27 that leave whole, which misses. Another 5 of its slowest cases hadn't ended. No rate was checked for a precursor of Mo, Ru or Hf, on a native oxide, or for any precursor on a layer. These are calculated steps on ideal slabs, and no forecast of whether or where a film grows, even where the methods agree. A rule that we built on such steps called 22 of 50 published cases of selective deposition rightly (44%), where always saying “no selectivity” gets 25."], "members": [{"member": "Ge(100)-(2×1), with one H on each dimer atom", "note": "PH₃ → PH₂* + H*. Our H-terminated Ge(100) is taken to keep all its H, but a dimer's loss of H₂ costs only 1.3 eV on average in r²SCAN+rVV10. So a hot face has some bare dimers, whose reactions are left out, and can outweigh those that are given.", "r²SCAN+rVV10": 1.12, "rev-vdW-DF2": 1.0, "optB88-vdW": 0.94, "HSE06-D3(BJ)": 1.05, "ωB97M-V": 1.36}, {"member": "Si(100)-(2×1), with one Cl on each dimer atom", "note": "Cl* + PH₃ → PH₂* + HCl.", "r²SCAN+rVV10": 0.8, "rev-vdW-DF2": 0.78, "optB88-vdW": 0.81, "HSE06-D3(BJ)": 0.69, "ωB97M-V": 0.97}, {"member": "Si(100)-(2×1), with one H on each dimer atom", "note": "PH₃ → PH₂* + H*, opening one of the face's Si–Si bonds. Our H-terminated Si(100) is taken to keep all its H, but a dimer's loss of H₂ costs only 2.2 eV on average in r²SCAN+rVV10. So a hot face has some bare dimers, whose reactions are left out, and can outweigh those that are given.", "r²SCAN+rVV10": 1.31, "rev-vdW-DF2": 1.24, "optB88-vdW": 1.21, "HSE06-D3(BJ)": 1.16, "ωB97M-V": 1.52}, {"member": "Si(110), with one H on each top Si atom", "note": "PH₃ → PH₂* + H*, opening one of the face's Si–Si bonds.", "r²SCAN+rVV10": 1.74, "rev-vdW-DF2": 1.66, "optB88-vdW": 1.66, "HSE06-D3(BJ)": 1.59, "ωB97M-V": 1.92}, {"member": "Si₀.₅Ge₀.₅(100)-(2×1), with one H on each dimer atom", "note": "PH₃ → PH₂* + H*, opening one of the face's Si–Ge bonds. Our H-terminated SiGe(100) is taken to keep all its H, but a dimer's loss of H₂ costs only 1.7 eV on average in r²SCAN+rVV10. So a hot face has some bare dimers, whose reactions are left out, and can outweigh those that are given.", "r²SCAN+rVV10": 1.38, "rev-vdW-DF2": 1.29, "optB88-vdW": 1.24, "HSE06-D3(BJ)": 1.24, "ωB97M-V": 1.58}, {"member": "amorphous Al₂O₃ with 7.2 OH per nm²", "note": "PH₃ → PH₂* + H*, with the H going to the face's O. One of the face's protons moved to, or well towards, another atom under the bound molecule. The binding includes that, and no barrier to it was searched for.", "r²SCAN+rVV10": 0.82, "rev-vdW-DF2": 0.88, "optB88-vdW": 0.88, "HSE06-D3(BJ)": 0.76, "ωB97M-V": 0.99}, {"member": "amorphous HfO₂ with 6.7 OH per nm²", "note": "PH₃ → PH₂* + H*, with the H going to the face's O.", "r²SCAN+rVV10": 0.24, "rev-vdW-DF2": 0.36, "optB88-vdW": 0.36, "HSE06-D3(BJ)": 0.16, "ωB97M-V": 0.47}, {"member": "amorphous SiO₂ with 4.1 OH per nm²", "note": "PH₃ → PH₂* + H*, with the H going to the face's O, opening one of the face's Si–O bonds.", "r²SCAN+rVV10": 1.92, "rev-vdW-DF2": 1.85, "optB88-vdW": 1.88, "HSE06-D3(BJ)": 1.85, "ωB97M-V": 2.1}, {"member": "amorphous Si₂N₂O with 1.7 NH₂, 3.4 OH and 3.4 NH per nm²", "note": "PH₃ → PH₂* + H*, with the H going to the face's N or O, opening one of the face's Si–N bonds.", "r²SCAN+rVV10": 1.51, "rev-vdW-DF2": 1.46, "optB88-vdW": 1.46, "HSE06-D3(BJ)": 1.43, "ωB97M-V": 1.63}, {"member": "amorphous Si₃N₄ with 4.3 NH₂ and 4.3 NH per nm²", "note": "PH₃ → PH₂* + H*, with the H going to the face's N, opening one of the face's Si–N bonds. Its top has no imaginary vibration among the atoms that were moved, so it's very flat, or needs more of the face to move. Its saddle is very loose, or another motion's.", "r²SCAN+rVV10": 0.71, "rev-vdW-DF2": 0.72, "optB88-vdW": 0.71, "HSE06-D3(BJ)": 0.56, "ωB97M-V": 0.76}, {"member": "bare Ge(100), with buckled dimers (p(2×2))", "note": "PH₃ → PH₂* + H*. Scissions were searched for within a row of dimers. One across the trough between two rows is given only if a pose fell that way, and its top might be lower, as one molecule's was by 0.25 eV.", "r²SCAN+rVV10": -0.42, "rev-vdW-DF2": -0.18, "optB88-vdW": -0.16, "HSE06-D3(BJ)": -0.4}, {"member": "bare Si(100), with buckled dimers (p(2×2))", "note": "PH₃ → PH₂* + H*. Scissions were searched for within a row of dimers. One across the trough between two rows is given only if a pose fell that way, and its top might be lower, as one molecule's was by 0.25 eV.", "r²SCAN+rVV10": -0.87, "rev-vdW-DF2": -0.72, "optB88-vdW": -0.71, "HSE06-D3(BJ)": -0.9}, {"member": "dried amorphous SiO₂, with strained, exposed Si and 1.4 free OH per nm²", "note": "PH₃ → PH₂* + H*, with the H going to the face's O, opening one of the face's Si–O bonds.", "r²SCAN+rVV10": 0.33, "rev-vdW-DF2": 0.32, "optB88-vdW": 0.25, "HSE06-D3(BJ)": 0.28, "ωB97M-V": 0.57}, {"member": "methylated amorphous SiO₂ (a model of SiOCH), with 2.8 Si–CH₃ and 1.4 OH per nm²", "note": "O–H* + PH₃ → O–PH₂* + H₂. Another reaction is quicker, but mostly turns back (PH₃ → PH₂* + H*, with the H going to the face's O, opening one of the face's Si–O bonds).", "r²SCAN+rVV10": 2.63, "rev-vdW-DF2": 2.51, "optB88-vdW": 2.46, "HSE06-D3(BJ)": 2.65, "ωB97M-V": 2.8}]}, {"quantity": "the fastest reaction's barrier from the bound molecule, in eV", "methods_and_checks": ["Plane-wave PAW DFT on slabs in the DFT code. Learned potentials proposed the structures, r²SCAN+rVV10 converged them, and any other method is a single point on those. Energies have no zero-point terms. The fastest of the searched reactions is taken for each member, by transition-state theory at 250 °C and 10 Pa, so its sort can change along the series. No rate can exceed the gas's collisions with a site. A star marks what is bound to the surface, and an amorphous face is one small patch, whose sites may not be typical. A product can fall back until its by-product leaves, or until a further step uses it up, which is assumed to take a second. An H atom that splits off an arriving molecule on a metal is assumed not to return. This method's transition states missed our check against measurements: r²SCAN+rVV10 put 18 of 19, mostly of small molecules on silicon and metals, lower against the gas than experiments do, and was off by 0.38 eV on average (76% of their mean size, or 3.7 decades in a rate at 250 °C), and rev-vdW-DF2 by 0.30 eV (59%). A second check judged r²SCAN+rVV10's mean errors by pass marks that we fixed beforehand. Its measurements are mostly of small molecules, and its desorptions mostly of weakly bound ones, near 200 K. The 55 free-energy barriers to desorption from metals were 22% off, mostly too high, which passes, but is no better than guessing one value for all (rev-vdW-DF2 was 30% off, mostly too low, and misses). Without Au and Ag r²SCAN+rVV10's error is 32%, which would miss. The 31 on bare oxides and graphite were 18% off, which passes (rev-vdW-DF2 was 29% off, and misses). The 20 prefactors of desorption were 1.5 decades off, mostly too high, which only just passes, but is no better than guessing one value for all. The 16 free-energy barriers to a first reaction on metals were 26% off, mostly too low, which misses (rev-vdW-DF2 was 26% off, mostly too low, and misses). The 14 free-energy barriers to a layer's decomposition on metals were 51% off, mostly too high, which misses, and is no better than guessing one value for all (rev-vdW-DF2 was 50% off, and misses). The worst was four times too high, in a perfect layer that left its fragments no free site, and 3 more layers gave no value. The 10 chances that a precursor reacts at a collision were 4.2 decades off, too high in 8, which misses, and is no better than guessing one value for all (rev-vdW-DF2 was 4.0 decades off, too high in 8, and misses). About half of those references are our estimates from the dose that saturates a face, whereas the calculation is for its best site. The 12 chances that H₂ or CH₄ reacts at a collision with a metal were 1.6 decades off, too high in 12, which passes (rev-vdW-DF2 was 1.0 decades off, too high in 10, and passes). The 43 full layers' densities were 27% off, which misses. On metals the outcome was right for 42 of 43 molecules that react on heating, and 18 of 27 that leave whole, which misses. Another 5 of its slowest cases hadn't ended. No rate was checked for a precursor of Mo, Ru or Hf, on a native oxide, or for any precursor on a layer. These are calculated steps on ideal slabs, and no forecast of whether or where a film grows, even where the methods agree. A rule that we built on such steps called 22 of 50 published cases of selective deposition rightly (44%), where always saying “no selectivity” gets 25."], "members": [{"member": "Ge(100)-(2×1), with one H on each dimer atom", "note": "PH₃ → PH₂* + H*. Our H-terminated Ge(100) is taken to keep all its H, but a dimer's loss of H₂ costs only 1.3 eV on average in r²SCAN+rVV10. So a hot face has some bare dimers, whose reactions are left out, and can outweigh those that are given.", "r²SCAN+rVV10": 1.35, "rev-vdW-DF2": 1.21, "optB88-vdW": 1.21, "HSE06-D3(BJ)": 1.38, "ωB97M-V": 1.67}, {"member": "Si(100)-(2×1), with one Cl on each dimer atom", "note": "Cl* + PH₃ → PH₂* + HCl.", "r²SCAN+rVV10": 0.94, "rev-vdW-DF2": 0.92, "optB88-vdW": 1.0, "HSE06-D3(BJ)": 0.87, "ωB97M-V": 1.13}, {"member": "Si(100)-(2×1), with one H on each dimer atom", "note": "PH₃ → PH₂* + H*, opening one of the face's Si–Si bonds. Our H-terminated Si(100) is taken to keep all its H, but a dimer's loss of H₂ costs only 2.2 eV on average in r²SCAN+rVV10. So a hot face has some bare dimers, whose reactions are left out, and can outweigh those that are given.", "r²SCAN+rVV10": 1.51, "rev-vdW-DF2": 1.45, "optB88-vdW": 1.47, "HSE06-D3(BJ)": 1.47, "ωB97M-V": 1.81}, {"member": "Si(110), with one H on each top Si atom", "note": "PH₃ → PH₂* + H*, opening one of the face's Si–Si bonds.", "r²SCAN+rVV10": 1.89, "rev-vdW-DF2": 1.81, "optB88-vdW": 1.87, "HSE06-D3(BJ)": 1.8, "ωB97M-V": 2.1}, {"member": "Si₀.₅Ge₀.₅(100)-(2×1), with one H on each dimer atom", "note": "PH₃ → PH₂* + H*, opening one of the face's Si–Ge bonds. Our H-terminated SiGe(100) is taken to keep all its H, but a dimer's loss of H₂ costs only 1.7 eV on average in r²SCAN+rVV10. So a hot face has some bare dimers, whose reactions are left out, and can outweigh those that are given.", "r²SCAN+rVV10": 1.61, "rev-vdW-DF2": 1.51, "optB88-vdW": 1.53, "HSE06-D3(BJ)": 1.57, "ωB97M-V": 1.89}, {"member": "amorphous Al₂O₃ with 7.2 OH per nm²", "note": "PH₃ → PH₂* + H*, with the H going to the face's O. One of the face's protons moved to, or well towards, another atom under the bound molecule. The binding includes that, and no barrier to it was searched for.", "r²SCAN+rVV10": 1.32, "rev-vdW-DF2": 1.32, "optB88-vdW": 1.4, "HSE06-D3(BJ)": 1.35, "ωB97M-V": 1.48}, {"member": "amorphous HfO₂ with 6.7 OH per nm²", "note": "PH₃ → PH₂* + H*, with the H going to the face's O.", "r²SCAN+rVV10": 0.82, "rev-vdW-DF2": 0.86, "optB88-vdW": 0.97, "HSE06-D3(BJ)": 0.86, "ωB97M-V": 1.08}, {"member": "amorphous SiO₂ with 4.1 OH per nm²", "note": "PH₃ → PH₂* + H*, with the H going to the face's O, opening one of the face's Si–O bonds.", "r²SCAN+rVV10": 2.4, "rev-vdW-DF2": 2.33, "optB88-vdW": 2.44, "HSE06-D3(BJ)": 2.4, "ωB97M-V": 2.56}, {"member": "amorphous Si₂N₂O with 1.7 NH₂, 3.4 OH and 3.4 NH per nm²", "note": "PH₃ → PH₂* + H*, with the H going to the face's N or O, opening one of the face's Si–N bonds.", "r²SCAN+rVV10": 1.84, "rev-vdW-DF2": 1.77, "optB88-vdW": 1.85, "HSE06-D3(BJ)": 1.84, "ωB97M-V": 2.0}, {"member": "amorphous Si₃N₄ with 4.3 NH₂ and 4.3 NH per nm²", "note": "PH₃ → PH₂* + H*, with the H going to the face's N, opening one of the face's Si–N bonds. Its top has no imaginary vibration among the atoms that were moved, so it's very flat, or needs more of the face to move. Its saddle is very loose, or another motion's.", "r²SCAN+rVV10": 1.04, "rev-vdW-DF2": 1.03, "optB88-vdW": 1.1, "HSE06-D3(BJ)": 1.0, "ωB97M-V": 1.12}, {"member": "bare Ge(100), with buckled dimers (p(2×2))", "note": "PH₃ → PH₂* + H*. Scissions were searched for within a row of dimers. One across the trough between two rows is given only if a pose fell that way, and its top might be lower, as one molecule's was by 0.25 eV.", "r²SCAN+rVV10": 0.62, "rev-vdW-DF2": 0.64, "optB88-vdW": 0.68, "HSE06-D3(BJ)": 0.73}, {"member": "bare Si(100), with buckled dimers (p(2×2))", "note": "PH₃ → PH₂* + H*. Scissions were searched for within a row of dimers. One across the trough between two rows is given only if a pose fell that way, and its top might be lower, as one molecule's was by 0.25 eV.", "r²SCAN+rVV10": 0.42, "rev-vdW-DF2": 0.41, "optB88-vdW": 0.44, "HSE06-D3(BJ)": 0.52}, {"member": "dried amorphous SiO₂, with strained, exposed Si and 1.4 free OH per nm²", "note": "PH₃ → PH₂* + H*, with the H going to the face's O, opening one of the face's Si–O bonds.", "r²SCAN+rVV10": 0.98, "rev-vdW-DF2": 0.93, "optB88-vdW": 0.93, "HSE06-D3(BJ)": 1.0, "ωB97M-V": 1.13}, {"member": "methylated amorphous SiO₂ (a model of SiOCH), with 2.8 Si–CH₃ and 1.4 OH per nm²", "note": "O–H* + PH₃ → O–PH₂* + H₂. Another reaction is quicker, but mostly turns back (PH₃ → PH₂* + H*, with the H going to the face's O, opening one of the face's Si–O bonds).", "r²SCAN+rVV10": 3.04, "rev-vdW-DF2": 2.92, "optB88-vdW": 2.97, "HSE06-D3(BJ)": 3.16, "ωB97M-V": 3.21}]}, {"quantity": "the fastest reaction's effective free-energy barrier G at 250 °C and 10 Pa, in eV, such that its rate for a site is (kT/h) exp(−G/kT)", "methods_and_checks": ["Plane-wave PAW DFT on slabs in the DFT code. Learned potentials proposed the structures, r²SCAN+rVV10 converged them, and any other method is a single point on those. Energies have no zero-point terms. The fastest of the searched reactions is taken for each member, by transition-state theory at 250 °C and 10 Pa, so its sort can change along the series. No rate can exceed the gas's collisions with a site. A star marks what is bound to the surface, and an amorphous face is one small patch, whose sites may not be typical. A product can fall back until its by-product leaves, or until a further step uses it up, which is assumed to take a second. An H atom that splits off an arriving molecule on a metal is assumed not to return. This method's transition states missed our check against measurements: r²SCAN+rVV10 put 18 of 19, mostly of small molecules on silicon and metals, lower against the gas than experiments do, and was off by 0.38 eV on average (76% of their mean size, or 3.7 decades in a rate at 250 °C), and rev-vdW-DF2 by 0.30 eV (59%). A second check judged r²SCAN+rVV10's mean errors by pass marks that we fixed beforehand. Its measurements are mostly of small molecules, and its desorptions mostly of weakly bound ones, near 200 K. The 55 free-energy barriers to desorption from metals were 22% off, mostly too high, which passes, but is no better than guessing one value for all (rev-vdW-DF2 was 30% off, mostly too low, and misses). Without Au and Ag r²SCAN+rVV10's error is 32%, which would miss. The 31 on bare oxides and graphite were 18% off, which passes (rev-vdW-DF2 was 29% off, and misses). The 20 prefactors of desorption were 1.5 decades off, mostly too high, which only just passes, but is no better than guessing one value for all. The 16 free-energy barriers to a first reaction on metals were 26% off, mostly too low, which misses (rev-vdW-DF2 was 26% off, mostly too low, and misses). The 14 free-energy barriers to a layer's decomposition on metals were 51% off, mostly too high, which misses, and is no better than guessing one value for all (rev-vdW-DF2 was 50% off, and misses). The worst was four times too high, in a perfect layer that left its fragments no free site, and 3 more layers gave no value. The 10 chances that a precursor reacts at a collision were 4.2 decades off, too high in 8, which misses, and is no better than guessing one value for all (rev-vdW-DF2 was 4.0 decades off, too high in 8, and misses). About half of those references are our estimates from the dose that saturates a face, whereas the calculation is for its best site. The 12 chances that H₂ or CH₄ reacts at a collision with a metal were 1.6 decades off, too high in 12, which passes (rev-vdW-DF2 was 1.0 decades off, too high in 10, and passes). The 43 full layers' densities were 27% off, which misses. On metals the outcome was right for 42 of 43 molecules that react on heating, and 18 of 27 that leave whole, which misses. Another 5 of its slowest cases hadn't ended. No rate was checked for a precursor of Mo, Ru or Hf, on a native oxide, or for any precursor on a layer. These are calculated steps on ideal slabs, and no forecast of whether or where a film grows, even where the methods agree. A rule that we built on such steps called 22 of 50 published cases of selective deposition rightly (44%), where always saying “no selectivity” gets 25."], "members": [{"member": "Ge(100)-(2×1), with one H on each dimer atom", "note": "PH₃ → PH₂* + H*. In r²SCAN+rVV10 that rate is 10^-10.5 s⁻¹. By r²SCAN+rVV10 at 250 °C its product mostly falls back, so its rate rests on the assumed further step, and would be higher if that is quicker. Our H-terminated Ge(100) is taken to keep all its H, but a dimer's loss of H₂ costs only 1.3 eV on average in r²SCAN+rVV10. So a hot face has some bare dimers, whose reactions are left out, and can outweigh those that are given.", "r²SCAN+rVV10": 2.44, "rev-vdW-DF2": 2.48, "optB88-vdW": 2.41, "HSE06-D3(BJ)": 2.35, "ωB97M-V": 2.62}, {"member": "Si(100)-(2×1), with one Cl on each dimer atom", "note": "Cl* + PH₃ → PH₂* + HCl. In r²SCAN+rVV10 that rate is 10^-6.7 s⁻¹.", "r²SCAN+rVV10": 2.05, "rev-vdW-DF2": 2.03, "optB88-vdW": 2.06, "HSE06-D3(BJ)": 1.94, "ωB97M-V": 2.22}, {"member": "Si(100)-(2×1), with one H on each dimer atom", "note": "PH₃ → PH₂* + H*, opening one of the face's Si–Si bonds. In r²SCAN+rVV10 that rate is 10^-11.8 s⁻¹. Our H-terminated Si(100) is taken to keep all its H, but a dimer's loss of H₂ costs only 2.2 eV on average in r²SCAN+rVV10. So a hot face has some bare dimers, whose reactions are left out, and can outweigh those that are given.", "r²SCAN+rVV10": 2.58, "rev-vdW-DF2": 2.51, "optB88-vdW": 2.48, "HSE06-D3(BJ)": 2.43, "ωB97M-V": 2.79}, {"member": "Si(110), with one H on each top Si atom", "note": "PH₃ → PH₂* + H*, opening one of the face's Si–Si bonds. In r²SCAN+rVV10 that rate is 10^-15.3 s⁻¹.", "r²SCAN+rVV10": 2.95, "rev-vdW-DF2": 2.87, "optB88-vdW": 2.86, "HSE06-D3(BJ)": 2.81, "ωB97M-V": 3.12}, {"member": "Si₀.₅Ge₀.₅(100)-(2×1), with one H on each dimer atom", "note": "PH₃ → PH₂* + H*, opening one of the face's Si–Ge bonds. In r²SCAN+rVV10 that rate is 10^-12.7 s⁻¹. Our H-terminated SiGe(100) is taken to keep all its H, but a dimer's loss of H₂ costs only 1.7 eV on average in r²SCAN+rVV10. So a hot face has some bare dimers, whose reactions are left out, and can outweigh those that are given.", "r²SCAN+rVV10": 2.67, "rev-vdW-DF2": 2.58, "optB88-vdW": 2.53, "HSE06-D3(BJ)": 2.53, "ωB97M-V": 2.87}, {"member": "amorphous Al₂O₃ with 7.2 OH per nm²", "note": "PH₃ → PH₂* + H*, with the H going to the face's O. No value is given, since a reaction is crossed far faster than any lasts, so that the rate would rest on what happens next. One of the face's protons moved to, or well towards, another atom under the bound molecule. The binding includes that, and no barrier to it was searched for."}, {"member": "amorphous HfO₂ with 6.7 OH per nm²", "note": "PH₃ → PH₂* + H*, with the H going to the face's O. No value is given, since a reaction is crossed far faster than any lasts, so that the rate would rest on what happens next."}, {"member": "amorphous SiO₂ with 4.1 OH per nm²", "note": "PH₃ → PH₂* + H*, with the H going to the face's O, opening one of the face's Si–O bonds. No value is given, since a reaction is crossed far faster than any lasts, so that the rate would rest on what happens next."}, {"member": "amorphous Si₂N₂O with 1.7 NH₂, 3.4 OH and 3.4 NH per nm²", "note": "PH₃ → PH₂* + H*, with the H going to the face's N or O, opening one of the face's Si–N bonds. In r²SCAN+rVV10 that rate is 10^-14.7 s⁻¹.", "r²SCAN+rVV10": 2.88, "rev-vdW-DF2": 2.84, "optB88-vdW": 2.84, "HSE06-D3(BJ)": 2.8, "ωB97M-V": 3.0}, {"member": "amorphous Si₃N₄ with 4.3 NH₂ and 4.3 NH per nm²", "note": "PH₃ → PH₂* + H*, with the H going to the face's N, opening one of the face's Si–N bonds. Its top has no imaginary vibration among the atoms that were moved, so it's very flat, or needs more of the face to move. Its saddle is very loose, or another motion's. No value is given, since a reaction is crossed far faster than any lasts, so that the rate would rest on what happens next."}, {"member": "bare Ge(100), with buckled dimers (p(2×2))", "note": "PH₃ → PH₂* + H*. No value is given, since a reaction is crossed far faster than any lasts, so that the rate would rest on what happens next. Scissions were searched for within a row of dimers. One across the trough between two rows is given only if a pose fell that way, and its top might be lower, as one molecule's was by 0.25 eV."}, {"member": "bare Si(100), with buckled dimers (p(2×2))", "note": "PH₃ → PH₂* + H*. In r²SCAN+rVV10 that rate is 10^4.6 s⁻¹. Scissions were searched for within a row of dimers. One across the trough between two rows is given only if a pose fell that way, and its top might be lower, as one molecule's was by 0.25 eV.", "r²SCAN+rVV10": 0.88, "rev-vdW-DF2": 0.88, "optB88-vdW": 0.88, "HSE06-D3(BJ)": 0.88}, {"member": "dried amorphous SiO₂, with strained, exposed Si and 1.4 free OH per nm²", "note": "PH₃ → PH₂* + H*, with the H going to the face's O, opening one of the face's Si–O bonds. In r²SCAN+rVV10 that rate is 10^-2.7 s⁻¹.", "r²SCAN+rVV10": 1.64, "rev-vdW-DF2": 1.64, "optB88-vdW": 1.57, "HSE06-D3(BJ)": 1.59, "ωB97M-V": 1.88}, {"member": "methylated amorphous SiO₂ (a model of SiOCH), with 2.8 Si–CH₃ and 1.4 OH per nm²", "note": "O–H* + PH₃ → O–PH₂* + H₂. Another reaction is quicker, but mostly turns back (PH₃ → PH₂* + H*, with the H going to the face's O, opening one of the face's Si–O bonds). In r²SCAN+rVV10 that rate is 10^-23.6 s⁻¹.", "r²SCAN+rVV10": 3.81, "rev-vdW-DF2": 3.68, "optB88-vdW": 3.64, "HSE06-D3(BJ)": 3.83, "ωB97M-V": 3.97}]}]}